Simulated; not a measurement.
{"formula": "BiZnO3", "space_group": "R3", "property": "point defect", "of": {"defect": "Zn vacancy", "site": ["Zn", "3a", 0, 0, 0.771]}, "method": {"name": "r²SCAN supercell at one k-point, searched from several starting structures in PBEsol, corrected for its size, and set against HSE06's band edges", "program": "VASP 6.6.1, with our DFT code for the band edges and the permittivity, and pydefect 0.10.1 for the correction"}, "notes": ["Only the nearest neighbours are listed, so longer bonds may be left out.", "The remaining notes are on the crystal's structure and ground state.", "The gap of an oxide of Zn, Cd, In or tetravalent Sn in r²SCAN is often half the real one."], "caution": "Some of these results are doubtful; see the notes after them.", "values": {"host_band_gap_eV": 1.47, "stable_charges": [4, -2], "further_charges_may_be_stable": true, "transition_levels": [{"charges": "+4/-2", "above_valence_band_eV": 0.79, "below_conduction_band_eV": 0.68}], "formation_energy_with_fermi_level_at_valence_band_top_eV": {"+4": -2.71, "+2": -1.09, "0": 0.89, "-2": 2.05}, "formation_energy_with_fermi_level_in_mid_gap_eV": 0.23, "growth_for_these_energies": {"chemical_potentials_from_elements_at_0_K_eV": {"Zn": -3.23}, "in_equilibrium_with": ["the phases into which the crystal would decompose, in its place", "solid BiO₂ from the Materials Project", "solid ZnO from the Materials Project", "solid Bi₄O₇ from the Materials Project"]}}, "structure": {"cell": {"a": 5.568, "c": 14.167}, "sites": [["Bi", "3a", 0, 0, 0], ["Bi", "3a", 0, 0, 0.2759], ["Zn", "3a", 0, 0, 0.4895], ["Zn", "3a", 0, 0, 0.771], ["O", "9b", 0.0138, 0.3126, 0.8756], ["O", "9b", 0.0292, 0.6181, 0.0458]], "relaxed_in": "r²SCAN", "starting_structure": "a calculated one from the Alexandria database"}, "ground_state": {"method": "r²SCAN", "program": "our DFT code", "energy_above_hull_meV_per_atom": 116, "magnetic_order": "none"}, "notes_on_the_results": {"notes": ["Charges from +4 to −2 were calculated, in a supercell of 60 atoms whose images lie 9.7 Å apart. There, at one mean-value k-point, away from Γ, VASP relaxed 23 defect structures with PBEsol, and then, with r²SCAN, the best at each charge that the defect held. A relaxation stops, often at its first step in the second functional, once it is predicted to gain under 4 meV more in the first or 8 meV in the second, and that gain is counted. One that runs out of steps may have up to 50 meV left. The size correction (after Kumagai and Oba) uses a static permittivity of 24 to 29 by axis. Of two sites it is on the one that is lowest at a charge of 0, by 0.16 eV in PBEsol. Its other charges were started only there, and on another site its levels may differ.", "Aligned by the mean electrostatic potential, HSE06's valence-band top lies 0.55 eV below r²SCAN's, and its conduction-band bottom 0.13 eV above r²SCAN's, whose gap is 0.79 eV with the supercell's settings. These values leave out spin–orbit coupling, which hardly changes the ground state's gap. Unless it is said below, a deep level stays put while those edges move, so its depth changes by that edge's shift.", "The level (+4/−2) is where those two charges cross, but the charge +3 may be stable between them, since its electron might trap itself in so polar a crystal, and no distortion that would trap it was calculated. Whatever that state's energy, the charges +4 and +2 cross 0.81 eV above the valence-band top and 0.66 eV below the conduction-band bottom. The charge of +4 may not be stable at all, since the state at a charge of −1 may lie lower. The charge of −2 may not be stable at all, since the state at a charge of +1 may lie lower.", "At a charge of −2, one Bi atom nearby moves 1.0 Å towards the site, and then has 6 O at 2.27 to 2.52 Å, while 3 other Bi atoms move 0.7 to 0.9 Å towards the site, and 10 atoms have between them formed 7 Bi–O bonds of 2.26 to 2.52 Å. At a charge of +4, its 6 nearest O (at first 2.02 to 2.26 Å away) move by up to 0.3 Å outwards.", "By these energies the crystal can't form from O₂ at 1000 K and 1 bar (−1.10 eV for O), so, of the growths that its competing phases allow, the one that needs the least of that gas is taken, whether or not it is the best. These energies put the crystal 116 meV per atom above its competing phases of other formulas, so it is taken as level with them, which narrows the chemical potentials' range or fixes them.", "These further numbers aren't settled. States at a charge of +3, +1 and −1 aren't counted, since a carrier might trap itself more deeply. If they are counted, then by r²SCAN's own states, at +4, +3, +2, +1, 0, −1 and −2, (−1/−2) lies 0.06 eV inside the valence band, (+4/−2) lies 0.68 eV below the conduction-band bottom, the metastable (+4/+3) lies 0.66 eV below the conduction-band bottom and the metastable (+2/+1) lies 0.31 eV below the conduction-band bottom. A carrier in a wide orbital is counted from its band edge there, and moves with it from r²SCAN to HSE06. The energy of so spread a hole depends on the cell. At its one k-point, the perfect crystal's highest filled level lies 0.00 eV below the valence-band top.", "Two or more of the vacancy's holes can bond the anions around it in many ways, and the search began from few of those. In our tests on cations' vacancies a wider one lowered some states by over 1 eV, and changed the stable charges of 25 of 38, mostly by adding a positive one low in the gap. So at the charges that hold that many holes the energy may be too high, and a stable charge or a level may be missing or wrong. A separate search, for the crystal's doping limits, found this defect lower, with a formation energy at the valence-band top of 4.82 eV at a charge of −4, though perhaps on another site. So a stable charge or a level may be missing or wrong here.", "With the Fermi level less than 0.68 eV above the valence-band top, or less than 0.44 eV below the conduction-band bottom, its energy is below zero, so it would form until it had pushed the Fermi level back. No growth is in equilibrium with so unstable a crystal. Its own atoms' chemical potentials are on average 0.12 eV higher than those that are used, and one element's may be many times that, which would shift the formation energies, but not the levels.", "The remaining notes are on the crystal's structure and ground state.", "Another structure of this formula, one from the Materials Project in space group P2_1/c, lies 21 meV per atom below the crystal."], "on_the_method": {"known_error": "This sort of defect wasn't checked systematically, but donors' levels deeper than 0.1 eV were 0.4 eV from measured ones on average, and anion vacancies' 0.6 eV; formation energies were 0.5 eV off for Schottky and Frenkel pairs, nearly all in halides, and a like calculation of neutral oxygen vacancies was 0.8 eV off."}}, "run_times": {"this_property": ["Our DFT code, r²SCAN single point (10 atoms, 4×4×4 k-mesh): 6 s on 4 vCPUs (Intel Xeon 6975P-C).", "Our DFT code, HSE06 single point with band energies (10 atoms, 5×5×5 k-mesh, bands at 2 k-points): 54 s on 16 vCPUs (AMD EPYC).", "Our DFT code, r²SCAN single point with band energies (10 atoms, 196 k-points, bands at 4 k-points): 9 s on 4 vCPUs (AMD EPYC).", "Our DFT code, r²SCAN DFPT Γ-point phonons, permittivity and Born charges with their ground state (10 atoms, 6×6×6 k-mesh, further k-points of its own for the field's response): 31 s on 16 vCPUs (AMD EPYC).", "pydefect, finite-size charge corrections, 25 runs: 2 to 3 s each on 4 vCPUs, summing to 65 s.", "Its runs, timed or not, include those on the perfect crystal, and any on an element, but not those behind its hull of competing phases."]}}